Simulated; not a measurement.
{"series": "CHNH* → CH* + NH* on NiAl(110)", "what_changes": "the layer that covers the face", "about": "These values are gathered from the members' own records, and the series may have further members that aren't given here. A pair of members is compared in the methods that have both. The methods disagree on it if two put it in opposite orders, each by more than any stated margin, and it's otherwise too close to tell if one is within that margin. Signs are counted likewise. A percentage is null where the mean size is within the margin. Agreement between methods doesn't show that they're right.", "quantities": [{"quantity": "the top above the reactants, in eV", "methods_and_checks": ["Plane-wave PAW DFT. rev-vdW-DF2 made the structures and vibrations, from starts that learned potentials proposed, and r²SCAN+rVV10, optB88-vdW and RPBE are single points on those structures. optB88-vdW is close kin to rev-vdW-DF2, so their agreement shows little. RPBE has no dispersion, so it binds large fragments too weakly, to the slab and to each other. A star marks what is adsorbed. Energies are electronic, with no zero-point energy unless they say so. PET-MAD ran with D3 dispersion. A covered cell keeps its whole layer, and no barrier to getting through that is counted. Against 15 barriers of small molecules on Ru, Rh, Ir and NiAl, derived from measurements (three are those of functionals that match molecular beams, one of them RPBE), the mean absolute error was 0.41 eV (46% of the mean size) in rev-vdW-DF2, 0.50 (55%) in r²SCAN+rVV10, 0.35 (39%) in optB88-vdW and 0.16 (18%) in RPBE. On average rev-vdW-DF2 put the 7 from the gas 0.56 eV (77%) too low, the 5 splittings on the surface 0.29 eV (31%) too low and the 3 recombinations 0.28 eV (22%) too high. In rev-vdW-DF2, 29 differences between them of over 0.2 eV (0.87 on average) were 58% off, and 86% had the right sign. So rev-vdW-DF2 missed our pass mark (0.2 eV and 25%, with differences under 50% off and 85% right in sign). RPBE met it. Trends between faces are barely tested. No measured case had a halogen, a precursor or a large ligand, or was on Mo or a silicide. That check is of clean faces. Among spectators only two values were checked, water's binding among O on Ru and CO's barrier to burning among O on Rh (with 0.44 of a layer, against the measured 0.5), and the mean absolute error was 0.18 eV (20% of the mean size) in rev-vdW-DF2, 0.33 (37%) in r²SCAN+rVV10, 0.18 (21%) in optB88-vdW and 0.27 (30%) in RPBE. These are too few for a pass."], "members": [{"member": "none", "rev-vdW-DF2": 0.88, "r²SCAN+rVV10": 0.91, "optB88-vdW": 0.86, "RPBE": 0.93}, {"member": "Al(CH3)*, 5 in the cell, or 5.3 a nm²", "note": "Its own record lists doubts.", "rev-vdW-DF2": 1.27, "r²SCAN+rVV10": 1.37, "optB88-vdW": 1.24, "RPBE": 1.35}], "agreement": {"margin": 0.05, "all methods but RPBE": {"on_each_member's_sign": {"agree": 2, "disagree": 0}, "on_each_pair's_order": {"agree": 1, "disagree": 0}}, "all methods": {"on_each_member's_sign": {"agree": 2, "disagree": 0}, "on_each_pair's_order": {"agree": 1, "disagree": 0}}, "r²SCAN+rVV10 against rev-vdW-DF2": {"on_each_member's_sign": {"agree": 2, "disagree": 0}, "on_each_pair's_order": {"agree": 1, "disagree": 0}, "mean_difference": 0.065, "mean_absolute_difference_as_percent_of_the_mean_size": 6.0, "mean_absolute_difference_in_changes_between_members_as_percent_of_their_mean_size": 17.9}, "optB88-vdW against rev-vdW-DF2": {"on_each_member's_sign": {"agree": 2, "disagree": 0}, "on_each_pair's_order": {"agree": 1, "disagree": 0}, "mean_difference": -0.025, "mean_absolute_difference_as_percent_of_the_mean_size": 2.3, "mean_absolute_difference_in_changes_between_members_as_percent_of_their_mean_size": 2.6}, "RPBE against rev-vdW-DF2": {"on_each_member's_sign": {"agree": 2, "disagree": 0}, "on_each_pair's_order": {"agree": 1, "disagree": 0}, "mean_difference": 0.065, "mean_absolute_difference_as_percent_of_the_mean_size": 6.0, "mean_absolute_difference_in_changes_between_members_as_percent_of_their_mean_size": 7.7}}}]}